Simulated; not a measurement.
{"formula": "ScB12", "space_group": "Fm-3m", "property": "electric field gradients and quadrupole couplings", "method": {"name": "r²SCAN", "program": "dft", "known_error": "In our tests on 74 crystals, 83 quadrupole couplings of various elements lay typically 10% from the measured ones, and within 25% four times in five, though small ones can be far off."}, "notes": ["The gradients are for atoms at rest. Vzz is the tensor's principal value of largest size. A coupling is the size of eQVzz/h, for the isotope's tabulated quadrupole moment Q (Stone, IAEA, INDC(NDS)-0833, 2021)."], "caution": "Some of these results are doubtful; see the notes after them.", "values": {"sites": {"Sc": {"Vzz_1e21_V_per_m2": 0.0}, "B": {"Vzz_1e21_V_per_m2": 1.28, "asymmetry": 0.89, "Vzz_axis": "along ⟨110⟩", "isotope": "11B", "quadrupole_coupling_size_MHz": 1.26, "highest_NQR_line_MHz": 0.709}}}, "structure": {"cell": {"a": 7.4}, "sites": [["Sc", "4a", 0, 0, 0], ["B", "48i", 0.5, 0.1693, 0.1693]], "relaxed_in": "r²SCAN", "starting_structure": "a measured one from the Crystallography Open Database"}, "ground_state": {"method": "r²SCAN", "program": "dft", "energy_above_hull_meV_per_atom": 0, "magnetic_order": "none"}, "notes_on_the_results": {"notes": ["By Löwdin's projections, B's p orbital along the axis of Vzz holds 0.73 electrons, and the two across it 0.83 each on average. These counts move charge from anions to cations, so they compare only between sites with like neighbours, and to about 0.03 electron. So small an imbalance says little about the gradient.", "Where the asymmetry is near 1, Vzz's sign and axis say little."]}, "run_times": {"this_property": ["r²SCAN single point with electric field gradients, 2 runs (13 atoms): 4 s (12×12×12 k-mesh) and 4 s (1,024 k-points) on 4 vCPUs (AMD EPYC).", "r²SCAN single point (13 atoms, 1,024 k-points): 5 s on 4 vCPUs (AMD EPYC).", "Together these used 52 vCPU-seconds."]}}